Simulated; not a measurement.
{"formula": "SnS", "space_group": "Pnma", "property": "the electronic and static permittivities, Born charges and optical vibrations at Γ", "method": {"name": "the dielectric response, starting from the crystal as relaxed in revPBE", "program": "our DFT code", "run_in": "revPBE", "as_run": ["Our DFT code calculated the response to a field and the vibrations at Γ by perturbation theory in revPBE, for the relaxed crystal."], "by_quantity": ["birefringence: revPBE, of the electrons alone, at long wavelengths; in size", "refractive index: revPBE, of the electrons alone, at long wavelengths"], "in_general": "Perturbation theory gives the electronic permittivity and, except in most magnets, the Born charges. Where it can't take the ground state's functional, another stands in. Harmonic vibrations give the ions' part. Against measurements, r²SCAN's electronic permittivity was typically 5% off (HSE06's 2%), at worst 31% high or 66% low, and the top frequency 3%. Across 120 crystals, r²SCAN's static permittivity was typically 4% off below 20, and 21% above. Our DFT code gives the electrons' response and force constants. A repeat uses VASP. Our own scripts take slopes where runs give only forces or Berry phases, impose symmetry and sum rules, find the modes, and apply Gonze and Lee's formulas.", "caveats": ["In our tests r²SCAN's ε∞ was 7% above measurement in GaAs, but 29% in Cu₂O, whose band edge has d states."]}, "notes": ["Our DFT code calculated the response to a field and the vibrations at Γ by perturbation theory in revPBE, for the relaxed crystal."], "caution": "Some of these results are doubtful; see the notes after them.", "values": {"electronic_permittivity": 10.73, "static_permittivity": 22.1, "refractive_index": 3.276, "birefringence": 0.164, "lowest_optical_vibration_at_Γ_in_cm⁻¹": 30, "highest_vibration_at_Γ_without_the_longitudinal_shift_in_cm⁻¹": 280, "highest_vibration_at_Γ_with_the_longitudinal_shift_in_cm⁻¹": 280}, "structure": {"cell": {"a": 11.787, "b": 4.028, "c": 4.626}, "sites": [["Sn", "4c", 0.1256, 0.25, 0.1386], ["S", "4c", 0.3461, 0.25, 0.0163]], "relaxed_in": "revPBE", "starting_structure": "a measured one from the Crystallography Open Database"}, "notes_on_the_results": {"notes": ["Electronic permittivity ε∞, with the ions held: 10.34 along a, 11.42 along b and 10.43 along c, with a mean of 10.73. Well below the gap and above the vibrations, the mean gives a refractive index of 3.276, and the birefringence is 0.164. Light that passes straight through the layers has indices of 3.230 and 3.379, which differ by 0.149. In revPBE, whose gaps are usually too narrow, the least direct gap is only 1.45 eV, so the index and the figures that follow from it may be too large. In our tests r²SCAN's ε∞ was 7% above measurement in GaAs, but 29% in Cu₂O, whose band edge has d states.", "Born charges in e, as means over directions: Sn +3.03 (principal values +2.56, +3.16 and +3.37), S −3.03 (principal values −3.64, −3.37 and −2.08).", "Static permittivity, with the ions free and the cell held: 17.6 along a, 27.7 along b and 21.0 along c, with a mean of 22.1. For a field straight across the layers it is 17.6. Of the 11.4 that the ions add to the mean, 5.44 comes from the vibration at 157 cm⁻¹ (kinetic energy 79% S and 21% Sn), 1.27 from that at 202 cm⁻¹ (82% S and 18% Sn) and 1.23 from that at 213 cm⁻¹ (91% S). The lowest vibration that adds 0.1 or more is at 83 cm⁻¹ (81% Sn and 19% S), and adds 1.23. The polar vibrations' mean frequency, weighted by what each adds and taken over inverse squares, is 149 cm⁻¹.", "Optical vibrations at Γ, without the longitudinal shift, run from 30 to 280 cm⁻¹, and number 21. The lowest one's kinetic energy is 81% Sn and 19% S, and the highest one's 82% S and 18% Sn. With the field that a long polar wave brings, the polar vibrations reach 277 cm⁻¹ at most, so the highest frequency is still the 280 of one that isn't polar."], "on_the_method": {"caveats": ["In revPBE, whose gaps are usually too narrow, the least direct gap is only 1.45 eV, so the index and the figures that follow from it may be too large."]}}, "run_times": {"this_calculation": ["Our DFT code, revPBE DFPT Γ-point phonons, permittivity and Born charges with their ground state (8 atoms, 100 k-points, 400-point k-mesh for the field's response in a reduced basis): 2.2 min on 16 vCPUs (AMD EPYC)."]}}